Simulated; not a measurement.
{"formula": "Cu3NbTe3Se", "space_group": "R3m", "property": "refractive index and optical absorption", "method": {"name": "r²SCAN+rVV10 by independent particles, moved to HSE06's gap, without excitons, local fields, phonons or spin–orbit coupling", "program": "dft", "known_error": "In our tests on 54 crystals with direct gaps over 1.2 eV, it missed the refractive index measured below the gap by 3% on average, while Abbe numbers were about a quarter too high, and absorption near the edge was often only half the measured."}, "notes": ["If p, d or f levels of Te form a band edge, spin–orbit coupling mixes them, which can brighten a weak or forbidden transition, though not one that parity forbids, and can shrink the spread between polarisations.", "The onsets share the error of HSE06's gap. In our tests on nine compounds of Cu with an early transition metal, HSE06 was usually too wide, by 0.3 eV on average, and in two such oxides of Ag it was within 0.25.", "Coordinates of k are in the reciprocal axes of the conventional cell.", "The remaining notes are on the crystal's structure and ground state.", "r²SCAN+rVV10 puts Cu's and Ag's filled d levels too high, so such a compound's gap is typically 0.6 to 1.1 eV too narrow, and can close."], "structure": {"cell": {"a": 8.211, "c": 10.215}, "sites": [["Cu", "9b", 0.1641, 0.8359, 0], ["Nb", "3a", 0, 0, 0.1675], ["Te", "9b", 0.1757, 0.8243, 0.2538], ["Se", "3a", 0, 0, 0.9278]], "relaxed_in": "r²SCAN+rVV10", "starting_structure": "a calculated one from the Open Quantum Materials Database"}, "values": {"refractive_index_at_long_wavelengths": 3.04, "electronic_permittivity": 9.25, "refractive_index_at_589_nm": 3.71, "refractive_index_at_589_nm_by_polarisation": {"across c": 3.77, "along c": 3.6}, "birefringence_at_long_wavelengths": 0.104, "birefringence_at_589_nm": 0.163, "abbe_number": null, "onset_of_direct_absorption_at_1_per_μm_eV": 2.23, "onset_above_band_gap_eV": 0.76, "onset_of_direct_absorption_at_10_per_μm_eV": 2.47, "direct_absorption_at_589_nm_per_μm": 0, "efficiency_of_an_ideal_solar_cell_0.5_μm_thick_by_direct_absorption_percent": 11.1}, "ground_state": {"method": "r²SCAN+rVV10", "program": "dft", "energy_above_hull_meV_per_atom": 2, "magnetic_order": "none"}, "notes_on_the_results": {"notes": ["Every transition is moved up by 0.56 eV, which makes the least direct gap 2.13 eV, as in HSE06. The band gap in HSE06 is 1.47 eV, and without phonons nothing is absorbed between the two.", "The transition across r²SCAN+rVV10's least direct gap, at the zone-boundary point k = (0.5, 0, 0.5), is weak: its Kane energy 2|p|²/m is 0.05 eV, as a mean over polarisations (0.02 across c and 0.11 along c). The first transition at that point whose mean Kane energy is 1 eV or more lies 0.88 eV higher.", "Some polarisation reaches 1 per μm at 2.17 eV, and at 2.26 eV all of them do, a spread of 0.09 eV. By axis, it is first reached at 2.26 eV across c and 2.17 eV along c.", "Up to 9 eV, the mean ε₂, smoothed by 0.1 eV, has peaks of 15 at 2.9 eV, 13 at 3.9 eV and 9.0 at 5.7 eV.", "The mean index rises by 1.0608 from 656 to 486 nm, for an Abbe number of 2.6, which doesn't count, since the crystal absorbs at or near those wavelengths.", "Sunlight (AM1.5G) offers 30.1 mA/cm² above the band gap of 1.47 eV, of which a film 500 nm thick on a mirror, with no reflection at its front, absorbs 10.5 by direct transitions. With only the radiative loss of a perfect absorber with that gap, a film's efficiency would be 11.1%. With so indirect a gap a real film also absorbs with a phonon's help, as silicon does, and could be far more efficient.", "Spin–orbit coupling, which is left out, narrows the band gap by 0.07 eV, but hardly changes the least direct one."]}, "run_times": {"this_property": ["HSE06 single point with band energies (8 atoms, 108 k-points, bands at 3 k-points): 56 s on 16 vCPUs (AMD EPYC).", "r²SCAN+rVV10 single point with independent-particle optics (8 atoms, 108 k-points, 109 bands, k·p interpolation between the k-points): 45 s on 4 vCPUs (AMD EPYC).", "r²SCAN+rVV10 single point with independent-particle optics (8 atoms, 108 k-points, 1 k-point for the optics, 20 empty bands): 24 s on 4 vCPUs (AMD EPYC).", "Together these used 20 vCPU-minutes."]}}